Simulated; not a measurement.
{"formula": "Cs2KMgF6", "space_group": "Fm-3m", "property": "magnetic ground state among collinear orders", "method": {"name": "r²SCAN", "program": "dft", "known_error": "On insulators without a U in our tests, it told rightly whether a magnet has a net moment or is an antiferromagnet in 124 of 135, missed measured ordered moments by 0.4 μB on average, and gave an order to 9 of 22 that really have none. Its competing phases and elements may have used any of our builds. Put on one zero, their energies agreed within 0.13 meV per atom in nine of ten, but about one magnetic run in fifty ended in another state."}, "notes": ["The moments are spins alone, and a site's is that within a sphere whose radius is about 0.4 of its atom's shortest bond.", "By the formula's charges, its anions' p bands have holes, which r²SCAN tends to spread too far. A real crystal would probably trap those, on single anions or between two, and so have a wider gap."], "caution": "Some of these results are doubtful; see the notes after them.", "values": {"magnetic_order": "antiferromagnetic", "kind_of_order_is_decided_in_this_method": false, "net_moment_μB_per_formula_unit": 0.0, "site_moments_μB": {"F": [0.16, -0.16]}, "list_of_orders": [{"order": "the ground state's order (spins opposed in none of the F–F pairs at 2.79 Å and half at 3.63 Å)", "energy_meV_per_magnetic_atom": -0.7}, {"order": "parallel spins", "energy_meV_per_magnetic_atom": 0}, {"order": "spins opposed in all of the F–F pairs at 2.79 Å and all at 3.63 Å (0.2 μB on only 2/3 of the F)", "energy_meV_per_magnetic_atom": 3.4}, {"order": "spins opposed in none of the F–F pairs at 2.79 Å and 2/3 at 3.63 Å (0.2 μB on only 2/3 of the F)", "energy_meV_per_magnetic_atom": 3.4}]}, "structure": {"cell": {"a": 9.078}, "sites": [["Cs", "8c", 0.25, 0.25, 0.25], ["K", "4a", 0, 0, 0], ["Mg", "4b", 0.5, 0.5, 0.5], ["F", "24e", 0.2825, 0, 0]], "relaxed_in": "r²SCAN", "starting_structure": "a calculated one from the Alexandria database"}, "ground_state": {"method": "r²SCAN", "program": "dft", "energy_above_hull_meV_per_atom": 50}, "notes_on_the_results": {"notes": ["By their coarse meshes of k-points, the list's energies can be several meV off.", "The magnetic order is undecided, since the lowest states are too close to rank with confidence. One of them has a net moment of 1.0 μB per formula unit, and the values are for another. Spins are parallel out to 2.79 Å, and opposed in half of the F–F pairs at 3.63 Å and in none at 3.95 Å. The spins form (111) layers 2.3 to 3.0 Å apart, two up and two down.", "This is the lowest state found from 12 collinear starts. The list's distances and energies, per F, are from rougher runs with fewer k-points, on the structure relaxed from parallel spins. With the full k-points, and relaxed only where that promised a gain, this state lies 0.7 meV per F below parallel spins. Relaxing this order promised next to no gain, so its structure is the one to which the parallel start relaxed. The list leaves out the state without moments, which lies at +17.6."]}}